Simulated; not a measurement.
{"formula": "SrCuScTe2S", "space_group": "Cmcm", "property": "surface energy and band edges", "of": {"face": "(0 0 1)", "termination": "half a plane of SrCuS, with Te at 1.96 Å beneath it as cut"}, "method": {"name": "r²SCAN on a slab, with HSE06 for the band edges that are marked so", "program": "dft", "known_error": "In our tests on ten faces, ionisation energies were on average 0.4 eV off in HSE06 and 0.8 in r²SCAN, and up to 1.1 and 1.7 too low (MgO), and seven faces' affinities 0.3 and 0.4 eV off on average, and up to 0.9 and 1.2; the surface energy is untested."}, "notes": ["The band edges are the crystal's own, and leave out the face's states in the gap.", "The cut leaves half of one plane on each side, and a face that ends in a whole plane can have very different values.", "The cut breaks 10.3 Sr–Te (3.38 to 3.44 Å), 3.4 Cu–Te (2.61 Å) and 3.4 Sc–S (2.71 Å) bonds per nm², besides 6.9 Cu–Sc (3.30 Å) contacts, for the two new faces together.", "The slab is bare and stoichiometric. A learned potential (PET-OMat) chose its cut and starting positions, from which r²SCAN relaxed it, with its middle held. A reconstruction may have been missed.", "The values leave out spin–orbit coupling.", "The remaining notes are on the crystal's structure and ground state.", "r²SCAN puts Cu's and Ag's filled d levels too high, so such a compound's gap is typically 0.6 to 1.1 eV too narrow, and can close."], "structure": {"cell": {"a": 4.111, "b": 14.204, "c": 10.253}, "sites": [["Sr", "4c", 0, 0.2769, 0.25], ["Cu", "4c", 0, 0.5184, 0.25], ["Sc", "4a", 0, 0, 0], ["Te", "8f", 0, 0.3602, 0.5586], ["S", "4c", 0, 0.9373, 0.25]], "relaxed_in": "r²SCAN", "starting_structure": "a calculated one from the Open Quantum Materials Database", "slab": {"atoms": 72, "thickness_A": 30.8, "surface_cell": {"a": 4.11, "b": 14.2, "gamma": 90.0}}}, "values": {"surface_energy_J_per_m2": 0.47, "ionisation_energy_eV": 4.07, "electron_affinity_eV": 3.51, "ionisation_energy_hse06_eV": 4.39, "electron_affinity_hse06_eV": 3.34, "gap_at_face_eV": 0.44, "filled_surface_states_above_valence_top_eV": 0.13, "tensile_surface_stress_averaged_over_directions_N_per_m": 0.2, "outer_atoms_move_out_from_slab_middle_A": {"Sr": -0.4, "S": -0.06, "Cu": -0.35}}, "ground_state": {"method": "r²SCAN", "program": "dft", "energy_above_hull_meV_per_atom": 45, "magnetic_order": "none"}, "run_times": {"this_property": ["The learned potential PET-OMat, first guess at the structure, which DFT may not use (12 atoms): 8 s on 4 vCPUs (Intel Xeon).", "The learned potential PET-OMat, screening and relaxations of candidate slabs, 3 runs (at most 128 atoms): from 33 s (1 face) to 5.0 min (13 faces) on 16 vCPUs, summing to 6.9 min.", "r²SCAN relaxation in a fixed cell, 6 runs (cell with vacuum): from 48 s (36 atoms, 12 k-points, 6 steps) to 2.6 min (60 atoms, 12 k-points, 5 steps) on 16 vCPUs (Intel Xeon), summing to 10 min.", "r²SCAN single point, 8 runs (cell with vacuum): from 17 s (48 atoms, 4 k-points) to 2.7 min (72 atoms, 14 k-points) on 16 vCPUs (Intel Xeon), summing to 7.7 min.", "r²SCAN single point, 4 runs: from 27 s (12 atoms, 99 k-points) to 61 s (36 atoms, 4 k-points, cell with vacuum) on 4 vCPUs (Intel Xeon), summing to 2.9 min.", "r²SCAN single point with band energies, 3 runs (cell with vacuum): from 2.0 min (72 atoms, 9 k-points, bands at 12 k-points) to 9.2 min (72 atoms, 14 k-points, bands at 21 k-points) on 16 vCPUs (Intel Xeon), summing to 15 min.", "r²SCAN single point with band energies (12 atoms, 81 k-points, bands at 1 k-point): 15 s on 4 vCPUs (Intel Xeon).", "HSE06 single point with band energies (12 atoms, 81 k-points, bands at 3 k-points): 51 s on 16 vCPUs (Intel Xeon).", "HSE06 single point (12 atoms, 81 k-points): 2.6 min on 16 vCPUs (AMD EPYC).", "HSE06 single point, 3 runs (cell with vacuum): from 2.2 min (36 atoms, 4 k-points) to 5.2 min (48 atoms, 8 k-points) on 16 vCPUs (Intel Xeon), summing to 11 min.", "Together these used 15 vCPU-hours.", "These runs were for 3 cuts of its faces together."]}}